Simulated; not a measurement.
{"formula": "Ba6As2PTe", "space_group": "P2_1/c", "property": "orbital make-up of the electronic states", "method": {"name": "r²SCAN+rVV10, with Löwdin's projections of the states", "program": "our DFT code", "known_error": "In our tests on 61 crystals, our DFT code and VASP agreed within 0.05 eV on a centre and 1 point on a share nine times in ten, but another choice of orbitals often changes a share by 10 to 60% of itself, and typically moves a centre by 0.1 eV, or by 0.3 for an early metal's d and 0.7 for a metal's p."}, "notes": ["Our DFT code projects the states on free atoms' orbitals, made orthogonal by Löwdin's method, and our own script averages over energy, so counts and shares are approximate.", "A shell's centre is the mean energy of the middle 80% of its filled states, over all its element's atoms, and its marks are the means around their 10% and 90% points. Its count includes its share of the bonds, so a formally empty shell has one too.", "Energies are from the Fermi level, and states are counted down to −17 eV. A shell may have gaps between its marks, so its centre is a mean and needn't be a level. Weight in a distant band can pull a mark far out, and the centre too.", "Densities of states are of both spins, and are converged to about 5%, except beside narrow peaks and in dips. Those at the Fermi level are averaged over about 0.1 eV, so beside a steep edge they take in its tail.", "The rest of the states lies in shells that aren't named, such as most elements' outer s, or in no orbital, as between the atoms. Most metals' empty p shells aren't projected on, so their neighbours' counts and shares take in part of that weight.", "The empty d shell of Ba is projected on for the shares, and not for the counts.", "The d shell of Ba is wide enough to take in part of the neighbours' states, so its weight at the Fermi level can be too high.", "These states are calculated without spin–orbit coupling, which would split Ba 5p and Te 5p."], "caution": "The crystal's structure or ground state is in some doubt; see the notes after the results.", "structure": {"cell": {"a": 7.944, "b": 8.794, "c": 14.255, "beta": 123.06}, "sites": [["Ba", "4e", 0.0814, 0.1955, 0.4166], ["Ba", "4e", 0.2185, 0.676, 0.4104], ["Ba", "4e", 0.4019, 0.0703, 0.2368], ["As", "4e", 0.1963, 0.0998, 0.7451], ["P", "2a", 0, 0, 0], ["Te", "2d", 0.5, 0, 0.5]], "relaxed_in": "r²SCAN+rVV10", "starting_structure": "a calculated one from the Alexandria database"}, "values": {"filled_shells": {"Ba 5p": {"electrons_per_atom": 6.0, "centre_eV": -14.39, "lower_mark_eV": -14.7, "upper_mark_eV": -14.1}, "As 4s": {"electrons_per_atom": 1.8, "centre_eV": -9.86, "lower_mark_eV": -10.3, "upper_mark_eV": -9.7}, "As 4p": {"electrons_per_atom": 4.9, "centre_eV": -1.84, "lower_mark_eV": -2.5, "upper_mark_eV": -1.5}, "P 3p": {"electrons_per_atom": 5.0, "centre_eV": -2.05, "lower_mark_eV": -3.2, "upper_mark_eV": -1.6}, "Te 5s": {"electrons_per_atom": 1.9, "centre_eV": -11.5, "lower_mark_eV": -13.3, "upper_mark_eV": -11.4}, "Te 5p": {"electrons_per_atom": 5.4, "centre_eV": -3.38, "lower_mark_eV": -3.6, "upper_mark_eV": -2.5}}, "states_at_the_fermi_level_per_eV_per_atom": 0.31, "mean_states_per_eV_per_atom_in_ranges_from_the_fermi_level": {"−1.5 to 0 eV": 0.17, "−0.3 to 0 eV": 0.24, "0 to 0.3 eV": 0.44, "0 to 1.5 eV": 0.87}, "shares_at_the_fermi_level_percent": {"Ba 5d": 67, "As 4p": 4, "P 3p": 3, "Te 5p": 2, "As 4s": 1, "the rest": 22}, "states_at_the_fermi_level_per_eV_per_atom_of_its_element": {"Ba 5d": 0.35, "As 4s": 0.009, "As 4p": 0.07, "P 3p": 0.094, "Te 5s": 0.011, "Te 5p": 0.062}}, "ground_state": {"method": "r²SCAN+rVV10", "program": "our DFT code", "energy_above_hull_meV_per_atom": 125, "magnetic_order": "ferromagnetic", "kind_of_order_is_decided_in_this_method": false}, "notes_on_the_results": {"notes": ["Within 1.5 eV of the Fermi level the density of states, per eV and atom and averaged over about 0.1 eV, is highest (1.48) at the lower end of that range. Unaveraged, it is under 0.002, as in a gap or a very light band, from about −1.28 to −0.78 eV.", "The remaining notes are on the crystal's structure and ground state.", "The magnetic order is undecided, since a rougher run with opposed spins, which are slight within the atomic spheres, ended near or below parallel spins and wasn't followed up. DFT often gives a metal weak moments that the real one lacks, so this one's may not be real."]}, "run_times": {"this_property": ["Our DFT code, r²SCAN+rVV10 single point with density of states, 4 runs (20 atoms, 60 k-points, 432-point k-mesh for the density of states, spin-polarised): 7.6 to 16 min each on 16 vCPUs (Intel Xeon), summing to 40 min.", "Of these, the runs added for the analysis of the shells (methods run: r²SCAN+rVV10) used 4.2 vCPU-hours.", "Of these, the runs added for the analysis of the Fermi level (methods run: r²SCAN+rVV10) used 6.3 vCPU-hours.", "A calculation may also rest on runs that weren't added for it."]}}